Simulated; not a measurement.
{"formula": "Mg2FeRuP2", "space_group": "Ibam", "property": "plasma frequency and Fermi velocity", "method": {"name": "r²SCAN", "program": "The DFT code and BoltzTraP2 26.3.1", "known_error": "In our tests on 28 metals, its plasma frequencies missed the measured ones by 13% in the median and were mostly too high, most of all in the magnets Fe and FeSn, at 1.7 and 2.6 times the measured."}, "notes": ["BoltzTraP2 interpolated the bands from 3340 irreducible k-points. The sums over the Fermi surface are at 300 K, without spin–orbit coupling. The plasma frequency is Drude's, unscreened. All electrons are taken to have one mean free path λ, which isn't calculated. Correlations that make electrons heavier are left out.", "These are the figures of the magnetic order that is given, and can change much with that order.", "The remaining notes are on the crystal's structure and ground state.", "r²SCAN puts the magnetic metals Cr, Fe and Co too low in energy beside many of their compounds, so one that has been made can seem unstable, most of all where that element is among its competing phases.", "r²SCAN can give a metal moments that are too large, or that the real one lacks, and can choose the wrong order."], "caution": "The crystal's structure or ground state is in some doubt; see the notes after the results.", "structure": {"cell": {"a": 5.494, "b": 11.655, "c": 5.573}, "sites": [["Mg", "8j", 0.2462, 0.1671, 0], ["Fe", "4a", 0, 0, 0.25], ["Ru", "4b", 0.5, 0, 0.25], ["P", "8j", 0.237, 0.8912, 0]], "relaxed_in": "r²SCAN", "starting_structure": "a calculated one from the Alexandria database"}, "values": {"plasma_frequency_eV": 2.24, "rms_fermi_velocity_1e5_m_per_s": 2.4, "resistivity_times_mean_free_path_1e-16_ohm_m2": 26.0, "lowest_plasma_frequency_eV": 1.29, "highest_plasma_frequency_eV": 2.79, "resistivity_times_mean_free_path_along_best_axis_1e-16_ohm_m2": 18.1, "resistivity_times_mean_free_path_along_worst_axis_1e-16_ohm_m2": 67.9}, "ground_state": {"method": "r²SCAN", "program": "dft", "energy_above_hull_meV_per_atom": 119, "magnetic_order": "antiferromagnetic"}, "notes_on_the_results": {"notes": ["The plasma frequency is 2.79 eV along a, 2.37 along c and 1.29 along b, with a root mean square of 2.24. On their own k-mesh, these sums have 0.49 states per eV and atom at the Fermi level.", "The resistivity times λ is 18.1 × 10⁻¹⁶ Ω m² along a, 22.2 along c and 67.9 along b, with a harmonic mean of 26.0.", "The remaining notes are on the crystal's structure and ground state.", "Against the structure on which the magnetic orders were first compared, the lowest one's relaxation strains the crystal by up to 1.1%."]}, "run_times": {"this_property": ["r²SCAN single point with band energies, 17 runs (24 atoms, 288 k-points, spin-polarised): from 75 s (bands at 477 k-points) to 2.8 min (bands at 320 k-points) on 16 vCPUs (AMD EPYC), summing to 35 min.", "BoltzTraP2, band interpolation and Boltzmann transport, 4 runs (24 atoms, 16 bands): from 3 s (69 irreducible k-points) to 8 s (1,256 irreducible k-points) on 4 vCPUs (Intel Xeon), summing to 18 s.", "BoltzTraP2, band interpolation and Boltzmann transport (24 atoms, 16 bands, 3,340 irreducible k-points): 28 s on 32 vCPUs (AMD EPYC).", "Together these used 9.7 vCPU-hours."]}}